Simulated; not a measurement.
{"formula": "PdInF6", "space_group": "P-1", "property": "refractive index and optical absorption", "method": {"name": "r²SCAN by independent particles, moved to HSE06's gap, without excitons, local fields, phonons or spin–orbit coupling", "program": "dft", "known_error": "We have no test on magnets, and in our tests on 54 other crystals with direct gaps over 1.2 eV, it missed the refractive index measured below the gap by 3% on average."}, "notes": ["Spin–orbit coupling, which is left out, may change the gap and this spectrum.", "The onsets share the error of HSE06's gap. In our one test on a magnet of a 4d or 5d metal HSE06's gap was about 2 eV wider than the measured one, and in 44 magnetic insulators of 3d metals it missed by 0.7 eV on average.", "The remaining notes are on the crystal's structure and ground state.", "r²SCAN can choose the wrong magnetic order, or give one to a crystal that really has none."], "caution": "Some of these results are doubtful; see the notes after them.", "values": {"refractive_index_at_long_wavelengths": 1.7, "electronic_permittivity": 2.88, "refractive_index_at_589_nm": 1.75, "refractive_index_at_589_nm_by_polarisation": {"at 58° from b": 1.69, "at 33° from a": 1.75, "at 43° from c": 1.79}, "birefringence_at_long_wavelengths": 0.083, "birefringence_at_589_nm": 0.095, "abbe_number": null, "onset_of_direct_absorption_at_1_per_μm_eV": 3.18, "onset_above_band_gap_eV": 0.62, "onset_of_direct_absorption_at_10_per_μm_eV": 3.4, "direct_absorption_at_589_nm_per_μm": 0, "efficiency_of_an_ideal_solar_cell_0.5_μm_thick_by_direct_absorption_percent": 4.1}, "structure": {"cell": {"a": 5.029, "b": 5.09, "c": 5.563, "alpha": 89.71, "beta": 63.46, "gamma": 61.86}, "sites": [["Pd", "1a", 0, 0, 0], ["In", "1g", 0, 0.5, 0.5], ["F", "2i", 0.1456, 0.0948, 0.2445], ["F", "2i", 0.1605, 0.236, 0.7566], ["F", "2i", 0.4917, 0.4103, 0.2561]], "relaxed_in": "r²SCAN", "starting_structure": "a calculated one from the Alexandria database"}, "ground_state": {"method": "r²SCAN", "program": "dft", "energy_above_hull_meV_per_atom": 50, "magnetic_order": "antiferromagnetic"}, "notes_on_the_results": {"notes": ["Every transition is moved up by 1.65 eV, which makes the least direct gap 2.56 eV, as in HSE06. That is also its band gap.", "The transition across r²SCAN's least direct gap is forbidden or nearly so: its Kane energy 2|p|²/m is under 0.01 eV. No transition at that point up to 3.0 eV higher has a mean Kane energy of 1 eV.", "Direct absorption that is under 1 per μm, but can still matter in a thick piece, begins at the least direct gap of 2.56 eV.", "Some polarisation reaches 1 per μm at 3.17 eV, and at 3.26 eV all of them do, a spread of 0.09 eV. The first polarisation lies at 53° from a and the last at 33° from c, 89° apart.", "Up to 10 eV, the mean ε₂, smoothed, has 5 peaks, of which the lowest in energy and the most prominent are 0.98 at 3.4 eV, 3.7 at 6.1 eV, 3.2 at 7.0 eV and 3.3 at 7.6 eV.", "The mean index rises by 0.0482 from 656 to 486 nm, for an Abbe number of 15.5, which doesn't count, since the crystal absorbs at or near those wavelengths.", "Sunlight (AM1.5G) offers 5.5 mA/cm² above the band gap of 2.56 eV, of which a film 500 nm thick on a mirror, with no reflection at its front, absorbs 2.0. With only the radiative loss of a perfect absorber with that gap, a film's efficiency would be 4.1%. That is as uncertain as the absorption near the edge.", "The shift exceeds the gap that it corrects, so the strength of the absorption near the edge is uncertain. Where that absorption is strong, the index is uncertain too, even at long wavelengths. In a magnet one shift for all transitions is crude, and those within an ion's own shell, which colour many such crystals, are missing.", "The remaining notes are on the crystal's structure and ground state.", "Without a U, the gap in r²SCAN of a compound with moments on an open d shell can be several times too narrow."]}, "run_times": {"this_property": ["HSE06 single point (16 atoms, 32 k-points, spin-polarised): 38 s on 16 vCPUs (AMD EPYC).", "r²SCAN single point with independent-particle optics, 2 runs (16 atoms, 192 k-points, spin-polarised): 62 s (1 k-point for the optics, 31 empty bands) and 19 min (58 empty bands) on 16 vCPUs (AMD EPYC).", "Together these used 5.5 vCPU-hours."]}}